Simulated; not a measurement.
{"formula": "Ba8N2S", "space_group": "C2/m", "property": "Bader charges", "method": {"name": "r²SCAN+rVV10, with Bader's analysis of the density", "program": "our DFT code", "known_error": "In our tests on over 100 crystals, our DFT code's and VASP's mean charges of an element differed by 0.01 e in the median, and by about 0.3 e at most, in perchlorates, where our DFT code's match a calculation with all the electrons."}, "notes": ["Sites are numbered by element in the order of the structure's list, and are given only where an element's atoms differ by 0.05 e or more.", "A Bader charge is not an oxidation state: in a salt it's usually smaller, and in an alloy it also counts how the atoms share the space.", "Our own script averages the atoms' charges, and gives any maximum of the density on a bond between two like atoms of a non-metal or metalloid to those atoms.", "Electrons between the atoms, as in an electride, count as an atom's unless the density has a maximum there."], "caution": "The crystal's structure or ground state is in some doubt; see the notes after the results.", "values": {"mean_charges_e": {"Ba": 0.66, "N": -1.87, "S": -1.51}, "charges_of_unlike_sites_e": {"Ba1": 0.61, "Ba2": 0.68, "Ba3": 0.67}, "mean_basin_volumes_Å3": {"Ba": 59.9, "N": 25.6, "S": 37.1}}, "structure": {"cell": {"a": 14.239, "b": 11.089, "c": 7.187, "beta": 90.3}, "sites": [["Ba", "4i", 0.1686, 0, 0.7078], ["Ba", "4i", 0.3621, 0, 0.2752], ["Ba", "8j", 0.1173, 0.1834, 0.2346], ["N", "4i", 0.1954, 0, 0.3643], ["S", "2a", 0, 0, 0]], "relaxed_in": "r²SCAN+rVV10", "starting_structure": "a calculated one from the Alexandria database"}, "ground_state": {"method": "r²SCAN+rVV10", "program": "our DFT code", "energy_above_hull_meV_per_atom": 59, "magnetic_order": "none", "kind_of_order_is_decided_in_this_method": false}, "notes_on_the_results": {"notes": ["The remaining notes are on the crystal's structure and ground state.", "A rougher run with a net moment of 1 μB held in the primitive cell lay 14.8 meV per atom lower, so a state with moments probably lies lower."]}, "run_times": {"this_property": ["Our DFT code, r²SCAN+rVV10 single point with Bader charges (11 atoms, 180 k-points): 23 s on 16 vCPUs (AMD EPYC)."]}}